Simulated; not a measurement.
{"property": "the formation energy and dipole of a step, from a vicinal face", "crystal": "fcc Pt", "terrace": "(111)", "step": "the open step along [11-2]", "vicinal_face": "(132)", "PBEsol_sizes_ang": {"terraces' width": 5.54, "step's period": 4.8, "step's height": 2.26}, "series": ["The open step along [11-2] on Pt(111), by the terraces' width", "The open step along [11-2] between (111) terraces, on the (132) faces of fcc crystals, by the crystal"], "method": "Plane-wave PAW DFT in VASP 6.6.1, in r²SCAN+rVV10, PBEsol, RPBE and LDA, with the dataset Pt (made for PBE), a cutoff of 400 eV and 0.3 eV of first-order Methfessel–Paxton smearing, from which the energies are extrapolated to none. In rVV10, b is 11.95. PBEsol relaxed the atoms, keeping their symmetry, until no force passed 0.008 eV/Å, with rough real-space projectors and 26 k-points in the whole zone. Each method's energy is a single point on that structure, stretched to the method's own bulk lattice, on 131 k-points in PBEsol and as dense a mesh in the others. Each slab's energy includes a small correction for the truncation of its Ewald sum. The runs have no spin. There is no spin–orbit, zero-point or thermal term. No reconstruction was tried, though some real faces and edges have one.", "definitions": "A vicinal face is a regular staircase of terraces and steps, each one layer high. The step's energy is the face's energy less that of its terraces, for each period or length of step, so it includes the steps' interaction at this spacing. The terraces' part is read from a straight line through the energies of relaxed flat slabs of 4 to 11 layers, whose single points have 1600 k-points, at as many Pt atoms for the area projected on the terrace. That fit, and the mean that gives the terrace's work function, weight the thicker slabs more. The dipole is the fall in the work function from the flat terrace's, times the face's area for each period of step and the vacuum's permittivity, and is positive with its positive end outward. Each slab was cut from the bulk crystal with a centre of inversion, so that its two faces are alike, and no atom is held. Lengths are in Å, and atoms are listed from the outermost in. Neighbours are those within 3.32 Å as cut. An atom's move and the mean change in its distances to them are from the slab as cut. Its d centre is the mean energy of its filled d states, relative to the Fermi level.", "known_errors": "This method missed our check against 13 measured step energies, some of which are free energies at high temperature. r²SCAN+rVV10's median error was 17% (PBEsol 11%, LDA 14%, RPBE 41%), within our mark of 20%, but only 61% of clearly different pairs came in the right order, where we asked for 80%. Its eight values on Cu, Ag, Pt and Pb were all within 20%, and two on TiN(100) within 31%. On Nb(110) it was five times the measured value, whose surface probably held oxygen. Its dipoles were 28% under the measured one on Cu(111), and 76% under on Pt(111). In PBEsol tests, steps' energies on Cu(111), Cu(100), Ru(0001), Mo(110) and Ir(111) stayed within ±1.5% in slabs 16 to 24 Å thick. Al's were up to 17% higher at 18 Å than at 24 Å with a denser k-mesh and wider smearing, and their dipoles were up to 3.5 times as large, or of the other sign. From 24 to 36 Å, four of Al's then stayed within ±3%, though their dipoles still moved by 10 to 28%. One on Ir(110) varied by ±9% from 18 to 30 Å, one on Pb(100) by ±10% from 18 to 24 Å, and one on Pb(111) by ±13% from 18 to 36 Å. On wide terraces of Cu and Ag, a k-mesh 1.7 times as dense each way moved them by 1 to 3%. Relaxing in each method moved those on Cu, Ru, Mo and TiN(100) by at most 0.5%. None of 13 steps found a lower structure when shaken in a cell twice as long.", "step_energy_meV_per_period": {"r²SCAN+rVV10": 869, "PBEsol": 896, "RPBE": 656, "LDA": 949}, "step_energy_meV_per_ang": {"r²SCAN+rVV10": 180.3, "PBEsol": 186.9, "RPBE": 134.2, "LDA": 198.6}, "agreement": "The methods agree on its sign, and their range is 35% of their mean.", "changes_in_PBEsol's_energy_per_period_in_numerical_checks": {"a slab about 13 Å thick in place of 18": "+0 meV (0%)", "a k-mesh about 1.25 times as coarse each way": "+1 meV (0%)", "the two flat slabs of the nearest thicknesses in place of the line through all": "-8 meV (1%)"}, "trial_with_spin": "In r²SCAN+rVV10, on the relaxation's k-mesh and begun with 1 μB on each transition-metal atom, the thinner slab kept no moment over 0.05 μB.", "vicinal_face's_surface_energy_J_per_m2": {"r²SCAN+rVV10": 2.355, "PBEsol": 2.202, "RPBE": 1.533, "LDA": 2.379}, "vicinal_face's_work_function_eV": {"r²SCAN+rVV10": 5.49, "PBEsol": 5.5, "RPBE": 5.24, "LDA": 5.75}, "step_dipole_debye_per_period": {"r²SCAN+rVV10": 0.259, "PBEsol": 0.247, "RPBE": 0.235, "LDA": 0.239}, "change_in_PBEsol's_dipole_on_the_thinner_slab": "-0.012 debye (5%)", "in_PBEsol": {"missing_neighbours_per_period_beyond_the_terraces'": 4.0, "estimate_from_the_terrace's_energy_and_square_roots_of_neighbour_counts_meV_per_period": 1161, "fall_in_the_step's_energy_by_relaxation_meV_per_period": 333, "slab": {"face": "(132)", "atoms": {"Pt": 32}, "thickness_in_the_terrace's_layers": 8.0, "cell_ang": [[4.797, 0.0, 0.0], [-1.599, 5.983, 0.0], [0.0, 0.0, 28.2]], "upper_face's_atoms_that_lack_neighbours": ["Pt at 3.59 1.79 21.99; 6 neighbours; moved by -0.01 -0.13 -0.22; bonds -3.9%; d centre -2.54 eV", "Pt at 1.18 0.60 21.60; 8 neighbours; moved by -0.02 -0.04 -0.09; bonds -1.5%; d centre -2.73 eV", "Pt at 2.01 5.30 21.17; 9 neighbours; moved by +0.01 -0.04 +0.00; bonds -0.9%; d centre -2.87 eV", "Pt at -0.40 4.03 20.78; 10 neighbours; moved by +0.00 -0.03 +0.14; bonds +0.3%; d centre -2.90 eV", "Pt at 1.94 2.83 20.20; 11 neighbours; moved by -0.06 +0.05 +0.08; bonds +0.0%; d centre -3.19 eV"]}}, "terrace's_surface_energy_J_per_m2": {"r²SCAN+rVV10": 2.025, "PBEsol": 1.837, "RPBE": 1.275, "LDA": 1.993}, "terrace's_work_function_eV": {"r²SCAN+rVV10": 5.83, "PBEsol": 5.82, "RPBE": 5.54, "LDA": 6.07}, "bulk_lattices_ang": {"r²SCAN+rVV10": {"a": 3.935}, "PBEsol": {"a": 3.917}, "RPBE": {"a": 3.991}, "LDA": {"a": 3.902}}, "run_times": ["r²SCAN+rVV10 fit of a bulk lattice, in VASP (1 atoms): 153 s on 16 vCPUs (AMD EPYC).", "PBEsol fit of a bulk lattice, in VASP (1 atoms): 38 s on 16 vCPUs (AMD EPYC).", "RPBE fit of a bulk lattice, in VASP (1 atoms): 43 s on 16 vCPUs (AMD EPYC).", "LDA fit of a bulk lattice, in VASP (1 atoms): 37 s on 16 vCPUs (AMD EPYC).", "PBEsol relaxation of a slab, in VASP (32 atoms): 425 s on 32 vCPUs (AMD EPYC).", "r²SCAN+rVV10 single point of a slab, in VASP (32 atoms): 1,823 s on 32 vCPUs (Intel Xeon).", "PBEsol relaxation of a slab, in VASP, 9 runs (4 to 23 atoms): 54 to 564 s each on 16 vCPUs (AMD EPYC, Intel Xeon).", "r²SCAN+rVV10 single point of a slab, in VASP, 9 runs (4 to 23 atoms): 139 to 958 s each on 16 vCPUs (AMD EPYC, Intel Xeon).", "PBEsol single point of a slab, in VASP, 2 runs (32 atoms): 522 to 1,259 s each on 32 vCPUs (AMD EPYC).", "PBEsol single point of a slab, in VASP, 15 runs (4 to 23 atoms): 28 to 717 s each on 16 vCPUs (AMD EPYC, Intel Xeon).", "RPBE single point of a slab, in VASP, 2 runs (32 atoms): 748 to 1,559 s each on 32 vCPUs (AMD EPYC).", "RPBE single point of a slab, in VASP, 9 runs (4 to 11 atoms): 38 to 425 s each on 16 vCPUs (AMD EPYC, Intel Xeon).", "LDA single point of a slab, in VASP, 2 runs (32 atoms): 763 to 2,558 s each on 32 vCPUs (AMD EPYC).", "LDA single point of a slab, in VASP, 14 runs (4 to 11 atoms): 36 to 384 s each on 16 vCPUs (AMD EPYC, Intel Xeon)."]}